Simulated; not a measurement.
{"title": "SiCl₄ leaving (*Si)SiCl₃, with a neighbour's Cl, on Si₀.₅Ge₀.₅(100)-(2×1), with one Cl on each dimer atom (after 2 HCl)", "sort": "elimination of a saturated product", "process": "chemical etching, by neutral molecules or atoms in a vacuum, with no ions, light or solvent", "equation": "(*Si)SiCl₃ + *Ge–Cl → *Si–*Ge + SiCl₄(g), where the two that stay were already bonded before the step", "notation": "A star marks an atom that is bound to the rest of the solid, a dot a dangling bond, and (g) one molecule or atom in the gas.", "surface": "Si₀.₅Ge₀.₅(100)-(2×1), with one Cl on each dimer atom. The surface had already been through (*Ge)(*GeCl)(*Si)SiCl + HCl(g) → (*Ge)(*Si)SiCl₂ + *GeHCl. Then came (*Ge)(*Si)SiCl₂ + HCl(g) → (*Si)SiCl₃ + *GeH. Each earlier step gave the lowest such product that a search found, whatever its barrier.", "series": [{"series": "A surface atom takes a neighbour's end group (the atom's end groups: Cl₃; the atom's bonds to the solid: 1; the earlier steps: 2 × HCl; the group that moves: Cl)", "what_changes": "the surface and its site", "here": "Si₀.₅Ge₀.₅(100)-(2×1), with one Cl on each dimer atom; site 1; (*Si)SiCl₃"}], "method": {"slab": "The slab was cut from the bulk crystal, with 7 atomic layers and an H-capped back. The lowest 2 layers and their H are held. For this record DFT relaxed all but the 32 held atoms of the slab's 84 (Ge₂₈Si₂₈H₁₈Cl₁₀), in a periodic cell of 11.07 by 11.07 Å at 90° (1.22 nm²) that is 27.5 Å high.", "dft": "Plane-wave PAW DFT, with a cutoff of 510 eV (around which the plane waves fade out), a 2×2 mesh of k-points shifted from Γ by 0.5 and 0.5 of a step, Gaussian smearing of 0.01 eV and a dipole correction. Each gas is one molecule in a box, at the same cutoff. Structures were converged on r²SCAN+rVV10's own forces, to 0.03 eV/Å unless a doubt says otherwise, by our optimiser, in which a learned potential only chooses the next point. Each energy is then a single point with a search for lower electronic states, magnetic ones included. The values in HSE06-D3(BJ), rev-vdW-DF2 and RPBE are such single points on r²SCAN+rVV10's structures, and not those methods' own minima or saddles. RPBE has no dispersion term, so can put a state that dispersion binds, as it does a large adsorbed molecule, far too high.", "search": "Paths were searched with the potential PET-MAD (PET-MAD-S 1.6, learned from r²SCAN without spin), with D3(BJ) added. From 1 choice of reacting atoms it relaxed 98 poses with the bonds half made, tried to climb from 4 of them to saddles, and drove the bonds from 10 other starts, and found 11 paths, repeats included. 2 of the lowest paths were then tried in DFT. The record gives the lowest, preferring those without side reactions. Each saddle has a negative curvature in DFT, and was followed down on both sides. A lower path, or another reaction altogether, may exist. Beside those counts, a second search from 23 new starts, with another learned potential, offered DFT one further path. The lowest product was also sought by a second search, from new starts.", "clusters": "A value “on a cluster” is the slab's in HSE06-D3(BJ), plus the named method's less HSE06-D3(BJ)'s on H12Cl4Ge2Si6, which is cut from each structure around the reacting atoms, with H on its 12 cut bonds. A gas is its own cluster. Those runs are the DFT code's, all-electron and scalar-relativistic, with the functionals in x2c-TZVPPall with added diffuse functions, and with no counterpoise correction. Whatever the cluster leaves out, such as most of a molecule's binding by dispersion, stays the hybrid's. As a test of the cut, the change from r²SCAN+rVV10 to HSE06-D3(BJ) in the barrier differs by 0.03 eV between cluster and slab, or 2% of that value.", "zero_point_terms": "They are harmonic, from the vibrations of 11 atoms at and around the reacting bonds, with all the others held."}, "known_errors": ["Against seven measured activation energies of eliminations from silanes, halodisilanes and germanes in the gas, r²SCAN+rVV10 with zero-point terms was off by 0.18 eV on average (8%), and missed our mark on the changes between like reactions (0.28 eV off, or about 100% of their mean size). On those molecules ωB97M-V (7%) and CCSD(T) (5%) met our marks. Taking SiF₂, SiCl₂, GeCl₂ or GeBr₂ out of a whole dimer on a perfect (100) terrace needed about twice the energy that their measured desorption temperatures imply (2.1 eV or 93% more, for an assumed prefactor of 10¹⁴ per second), which missed our mark, so a real face probably loses them by another route.", "In a random 44 steps with a whole barrier, a harder search from another seed moved that by a mean 0.04 eV (3%), and lowered no highest saddle by over 0.05 eV, but in two it found only a barrier 0.3 or 0.5 eV (5 or 48%) higher. Of eight with a partial or stray path, it lowered one by 1.05 eV (75% of those barriers' mean). Of 11 with no barrier, it gave a saddle in one. ", "Energies are electronic ones, extrapolated to no smearing, with no zero-point, thermal or entropy terms and no spin–orbit coupling. They hold for this slab and coverage, and the slab's size wasn't varied for this case.", "A surface that earlier steps prepared may not be in its lowest form. ", "The earlier steps leave the group in a pit, where its neighbours' new atoms can press on it, and its leaving relieves that strain. "], "doubts": ["The alloy is one random arrangement, with each layer half Ge and every dimer Si–Ge, whereas Ge gathers at a real face.", "Some of these results are doubtful; see the notes after them."], "reacting_bonds": {"mechanism_searched": "The reacting Si atom takes Cl from a nearby atom, and leaves. The two atoms that lose a bond are free to join.", "site_and_mechanism": "from a nearby atom", "bonds_to_form": ["Si49–Cl74"], "bonds_to_break": ["Ge50–Cl74", "Si49–Si42"], "pairs_that_the_search_drew_together": ["Ge50–Si42"]}, "outcome": "One saddle was found on the path.", "values": [{"quantity": "barrier", "definition": "The energy of the saddle less that of the surface before the step.", "eV": {"r²SCAN+rVV10": 1.28, "HSE06-D3(BJ)": 1.32, "rev-vdW-DF2": 1.06, "RPBE": 0.62, "ωB97M-V on a cluster": 1.43}, "agreement": "The slab's 3 methods with dispersion span 0.26 eV, or 20% of r²SCAN+rVV10's value.", "zero_point_term_to_add_eV": {"r²SCAN+rVV10": -0.03}}, {"quantity": "reverse barrier", "definition": "The energy of the saddle less that of the path's end.", "eV": {"r²SCAN+rVV10": 0.98, "HSE06-D3(BJ)": 0.94, "rev-vdW-DF2": 0.91, "RPBE": 1.46, "ωB97M-V on a cluster": 1.1}, "agreement": "The slab's 3 methods with dispersion span 0.07 eV, or 7% of r²SCAN+rVV10's value.", "zero_point_term_to_add_eV": {"r²SCAN+rVV10": -0.01}}, {"quantity": "reaction energy", "definition": "The energy of the products apart less that of the surface before the step. It's negative where the step releases energy. The surface after is the lowest of 2 relaxed forms.", "eV": {"r²SCAN+rVV10": 0.53, "HSE06-D3(BJ)": 0.82, "rev-vdW-DF2": 0.29, "RPBE": -1.46, "ωB97M-V on a cluster": 0.71}, "agreement": "The slab's 3 methods with dispersion agree on the sign, and span 0.53 eV, or 100% of r²SCAN+rVV10's value. RPBE, without dispersion, has the opposite sign to r²SCAN+rVV10.", "zero_point_term_to_add_eV": {"r²SCAN+rVV10": -0.04}}, {"quantity": "reaction energy before anything leaves", "definition": "The energy of the path's end less that of the surface before the step.", "eV": {"r²SCAN+rVV10": 0.31, "HSE06-D3(BJ)": 0.38, "rev-vdW-DF2": 0.15, "RPBE": -0.84, "ωB97M-V on a cluster": 0.32}, "agreement": "The slab's 3 methods with dispersion agree on the sign, and span 0.23 eV, or 74% of r²SCAN+rVV10's value. RPBE, without dispersion, has the opposite sign to r²SCAN+rVV10.", "zero_point_term_to_add_eV": {"r²SCAN+rVV10": -0.02}}, {"quantity": "desorption energy of what leaves", "definition": "The energy of the products apart less that of the path's end. It includes the surface's relaxation afterwards, and no barrier to it was searched for.", "eV": {"r²SCAN+rVV10": 0.23, "HSE06-D3(BJ)": 0.43, "rev-vdW-DF2": 0.14, "RPBE": -0.63, "ωB97M-V on a cluster": 0.38}, "agreement": "The slab's 3 methods with dispersion agree on the sign, and span 0.29 eV, or 126% of r²SCAN+rVV10's value. RPBE, without dispersion, has the opposite sign to r²SCAN+rVV10.", "zero_point_term_to_add_eV": {"r²SCAN+rVV10": -0.02}}], "rate_constants": {"about": "log₁₀ of rates in s⁻¹ over one saddle at one site, by harmonic transition-state theory. Each takes its method's energies, and r²SCAN+rVV10's quantum vibrations of the atoms that the zero-point terms cover, with those under 50 cm⁻¹ raised to that. The spread is that of the methods with dispersion. It isn't the whole error, since tunnelling, other paths, anharmonic motion and the other atoms' entropy are left out. None is given where a barrier is too low for the theory, or from a molecule that the method binds by under 3kT. They haven't been checked against measurements, and aren't rates of growth or etching.", "tables": [{"of": "From the surface before the step over the saddle.", "rates": [{"celsius": 25, "log10_per_second": {"r²SCAN+rVV10": -8.3, "HSE06-D3(BJ)": -8.9, "rev-vdW-DF2": -4.6, "RPBE": 2.9, "ωB97M-V on a cluster": -10.7}, "spread_in_decades": 6.1}, {"celsius": 250, "log10_per_second": {"r²SCAN+rVV10": 1.0, "HSE06-D3(BJ)": 0.6, "rev-vdW-DF2": 3.1, "RPBE": 7.4, "ωB97M-V on a cluster": -0.4}, "spread_in_decades": 3.5}, {"celsius": 600, "log10_per_second": {"r²SCAN+rVV10": 5.9, "HSE06-D3(BJ)": 5.7, "rev-vdW-DF2": 7.2, "RPBE": 9.8, "ωB97M-V on a cluster": 5.1}, "spread_in_decades": 2.1}]}, {"of": "Backwards from the path's end over the saddle.", "rates": [{"celsius": 25, "log10_per_second": {"r²SCAN+rVV10": -4.6, "HSE06-D3(BJ)": -3.9, "rev-vdW-DF2": -3.5, "RPBE": null, "ωB97M-V on a cluster": -6.7}, "spread_in_decades": 3.2}, {"celsius": 250, "log10_per_second": {"r²SCAN+rVV10": 2.5, "HSE06-D3(BJ)": 2.8, "rev-vdW-DF2": null, "RPBE": null, "ωB97M-V on a cluster": 1.2}}, {"celsius": 600, "log10_per_second": {"r²SCAN+rVV10": null, "HSE06-D3(BJ)": 6.4, "rev-vdW-DF2": null, "RPBE": null, "ωB97M-V on a cluster": 5.5}}]}]}, "notes": ["A separate search over sites and conformers found no product of this equation alone that lies more than 0.05 eV below this path's."], "states": {"about": "All of these are r²SCAN+rVV10's, unless a key names another method. An atom's number is its place in the cell, and a bonded neighbour is any atom within about 1.3 times the sum of the covalent radii, which at a saddle can be a mere contact. Energies count from the surface before the step, with any arriving gas far away. An imaginary wavenumber is from DFT's curvature along a direction that the optimiser's model gave, so its size is a lower limit. Bader's charges are left out where their basins were doubtful, and on a slab with covalent bonds between like atoms, where their signs can mislead. Löwdin's are on another scale, and are too positive by the electrons that their orbitals miss, as their mean shows. A slab's gap and edges are those of the whole thin slab at its k-points, surface states and underside included, so they aren't the material's own. Those points omit Γ, so they can overstate even the slab's gap, and serve only to compare states. Where a molecule has no bound empty level, its LUMO is a state of its box. The dipole is the whole cell's, and is positive where its positive end is on top.", "in_order": [{"state": "the surface before the step", "is": "a minimum", "energy_eV": 0.0, "lengths_Å": {"Si49–Cl74": 3.77, "Ge50–Cl74": 2.17, "Si49–Si42": 2.39, "Ge50–Si42": 2.45}, "bonded_neighbours_Å": {"Si42": "Si49 2.39, Si34 2.41, Si37 2.43, Ge50 2.45", "Si49": "Cl81 2.04, Cl73 2.04, Cl83 2.04, Si42 2.39", "Ge50": "Cl74 2.17, Si47 2.37, Si42 2.45, Si53 2.46", "Cl74": "Ge50 2.17"}, "loewdin_charges_e": {"Si42": 0.01, "Si49": 0.89, "Ge50": 0.23, "Cl74": -0.22, "mean of all atoms": 0.04}, "gap_eV": {"r²SCAN+rVV10": 1.64, "HSE06-D3(BJ)": 2.05}, "band_edges_from_the_vacuum_eV": {"r²SCAN+rVV10": {"highest_filled": -6.27, "lowest_empty": -4.63}, "HSE06-D3(BJ)": {"highest_filled": -6.56, "lowest_empty": -4.51}}, "dipole_e_Å": -0.86}, {"state": "the path's start", "is": "a minimum", "energy_eV": 0.0, "lengths_Å": {"Si49–Cl74": 3.76, "Ge50–Cl74": 2.17, "Si49–Si42": 2.39, "Ge50–Si42": 2.45}}, {"state": "the saddle", "is": "a saddle", "energy_eV": 1.28, "lengths_Å": {"Si49–Cl74": 2.34, "Ge50–Cl74": 2.33, "Si49–Si42": 3.41, "Ge50–Si42": 2.37}, "angles_deg": {"Ge50–Cl74–Si49": 104, "Si42–Si49–Cl74": 71}, "imaginary_wavenumber_per_cm": 118, "bonded_neighbours_Å": {"Si42": "Ge50 2.37, Si37 2.40, Si34 2.41", "Si49": "Cl81 2.03, Cl73 2.04, Cl83 2.05, Cl74 2.34", "Ge50": "Cl74 2.33, Si42 2.37, Si47 2.37, Si53 2.47", "Cl74": "Ge50 2.33, Si49 2.34"}, "loewdin_charges_e": {"Si42": -0.12, "Si49": 1.0, "Ge50": 0.16, "Cl74": -0.07, "mean of all atoms": 0.04}, "gap_eV": {"r²SCAN+rVV10": 1.22, "HSE06-D3(BJ)": 1.62}, "dipole_e_Å": -0.64}, {"state": "the path's end", "is": "a minimum", "energy_eV": 0.31, "lengths_Å": {"Si49–Cl74": 2.05, "Ge50–Cl74": 3.16, "Si49–Si42": 4.99, "Ge50–Si42": 2.3}, "bonded_neighbours_Å": {"Si42": "Ge50 2.30, Si34 2.37, Si37 2.37", "Si49": "Cl73 2.01, Cl81 2.02, Cl83 2.02, Cl74 2.05", "Ge50": "Si42 2.30, Si47 2.35, Si53 2.44", "Cl74": "Si49 2.05"}, "loewdin_charges_e": {"Si42": -0.09, "Si49": 1.17, "Ge50": 0.09, "Cl74": -0.17, "mean of all atoms": 0.04}, "gap_eV": {"r²SCAN+rVV10": 0.98, "HSE06-D3(BJ)": 1.35}, "dipole_e_Å": -0.53}, {"state": "the surface after the step", "is": "a minimum", "lengths_Å": {"Ge50–Si42": 2.36}, "bonded_neighbours_Å": {"Si42": "Si37 2.32, Si34 2.36, Ge50 2.36", "Ge50": "Si42 2.36, Si47 2.47, Si53 2.50"}, "loewdin_charges_e": {"Si42": 0.19, "Ge50": -0.11, "mean of all atoms": 0.04}, "gap_eV": {"r²SCAN+rVV10": 1.01, "HSE06-D3(BJ)": 1.4}, "band_edges_from_the_vacuum_eV": {"r²SCAN+rVV10": {"highest_filled": -6.25, "lowest_empty": -5.24}, "HSE06-D3(BJ)": {"highest_filled": -6.52, "lowest_empty": -5.11}}, "dipole_e_Å": -0.85}, {"state": "the leaving gas", "is": "a molecule of SiCl₄", "lengths_Å": {"Si49–Cl74": 2.02}, "bonded_neighbours_Å": {"Si49": "Cl81 2.02, Cl74 2.02, Cl73 2.02, Cl83 2.02", "Cl74": "Si49 2.02"}, "loewdin_charges_e": {"Si49": 1.19, "Cl74": -0.2, "mean of all atoms": 0.08}, "homo_lumo_gap_eV": {"r²SCAN+rVV10": 7.08, "HSE06-D3(BJ)": 7.89}}]}, "structures": {"about": "Positions in Å of the reacting groups and the atoms that hold them, with the vacuum along +z. The minima and saddles are r²SCAN+rVV10's. The slab is periodic in its plane, so two bonded atoms may be printed a cell apart.", "the path's start": "Si34 5.55 8.33 12.73; Si37 8.20 5.53 12.54; Si42 6.97 6.95 14.09; Si47 9.84 9.68 13.84; Si49 5.99 6.57 16.24; Ge50 9.00 7.87 15.12; Si53 10.61 6.03 15.14; Cl73 5.73 8.52 16.77; Cl74 9.01 8.61 17.16; Cl81 7.31 5.71 17.54; Cl83 4.18 5.70 16.61", "the saddle": "Si34 5.60 8.27 12.67; Si37 8.18 5.55 12.50; Si42 6.87 6.79 14.09; Si47 9.84 9.70 13.87; Si49 6.50 6.78 17.47; Ge50 8.88 7.78 14.86; Si53 10.61 6.03 15.13; Cl73 5.89 7.92 19.05; Cl74 7.99 8.48 16.89; Cl81 7.91 5.44 18.04; Cl83 4.80 5.71 17.09", "the path's end": "Si34 5.60 8.29 12.60; Si37 8.24 5.55 12.44; Si42 6.81 6.74 13.92; Si47 9.78 9.69 13.95; Si49 7.22 7.48 18.84; Ge50 8.78 7.68 14.65; Si53 10.52 6.02 15.08; Cl73 6.01 8.71 19.89; Cl74 8.42 8.62 17.64; Cl81 8.38 6.41 20.09; Cl83 6.11 6.24 17.70"}, "notes_on_the_results": {"doubts": ["The layer is crowded, with a Cl of the reacting atom 3.09 Å from another atom's, and the energies include that strain or its relief."]}, "run_times": ["search for the lowest product with the learned potential PET-MAD and D3(BJ), 3 runs (82 to 84 atoms): 96 to 174 s each on 16 vCPUs (AMD EPYC).", "r²SCAN+rVV10 relaxation, with the learned potential PET-MAD choosing the steps, 9 runs (79 to 84 atoms): 36 to 276 s each on 16 vCPUs (AMD EPYC, AMD EPYC 9755, Intel Xeon).", "r²SCAN+rVV10 single point, with a search for lower electronic states, 13 runs (79 to 84 atoms): 76 to 699 s each on 16 vCPUs (AMD EPYC, Intel Xeon).", "r²SCAN+rVV10 relaxation of a molecule in the DFT code, with the learned potential PET-MAD choosing the steps, 3 runs (2 to 5 atoms): 11 to 20 s each on 8 vCPUs (AMD EPYC).", "r²SCAN+rVV10 single point of a molecule in the DFT code, with a search for lower electronic states, 3 runs (2 to 5 atoms): 14 to 21 s each on 8 vCPUs (AMD EPYC).", "relaxations with the learned potential PET-MAD and D3(BJ) (84 atoms): 130 s on 8 vCPUs (AMD EPYC).", "search for the step's paths with the learned potential PET-MAD and D3(BJ) (84 atoms): 927 s on 16 vCPUs (AMD EPYC).", "starts for a second search with the learned potential PET-MAD and D3(BJ) (84 atoms): 270 s on 8 vCPUs (AMD EPYC).", "searches for saddles and their ends with a learned potential, and not DFT (84 atoms): 33 s on one shared H100.", "single points on a second search's paths with the learned potential PET-MAD and D3(BJ) (84 atoms): 28 s on 4 vCPUs (Intel Xeon).", "r²SCAN+rVV10 search for saddles and their ends in the DFT code, with the learned potential PET-MAD choosing the steps (84 atoms): 2,915 s on 16 vCPUs (Intel Xeon).", "first guesses at the step's saddles with the learned potential PET-MAD and D3(BJ) (84 atoms): 212 s on 16 vCPUs (Intel Xeon).", "relaxations with a learned potential, and not DFT (79 atoms): 8 s on one shared H100.", "checks of the proposed structures with the learned potential PET-MAD and D3(BJ) (84 atoms): 27 s on 8 vCPUs (AMD EPYC).", "rev-vdW-DF2 single point of a molecule in the DFT code, with a search for lower electronic states (5 atoms): 16 s on 8 vCPUs (AMD EPYC).", "RPBE single point of a molecule in the DFT code, with a search for lower electronic states (5 atoms): 7 s on 8 vCPUs (AMD EPYC).", "HSE06-D3(BJ) single point of a molecule in the DFT code, with a search for lower electronic states (5 atoms): 14 s on 8 vCPUs (AMD EPYC).", "rev-vdW-DF2 single point, with a search for lower electronic states (84 atoms): 83 s on 16 vCPUs (Intel Xeon).", "RPBE single point, with a search for lower electronic states (84 atoms): 85 s on 16 vCPUs (Intel Xeon).", "HSE06-D3(BJ) single point, with a search for lower electronic states (84 atoms): 394 s on 16 vCPUs (AMD EPYC).", "rev-vdW-DF2 single points on 3 structures in the DFT code, with a search for lower electronic states (84 atoms): 958 s on 16 vCPUs (Intel Xeon).", "RPBE single points on 3 structures in the DFT code, with a search for lower electronic states (84 atoms): 257 s on 16 vCPUs (Intel Xeon).", "HSE06-D3(BJ) single points on 3 structures in the DFT code, with a search for lower electronic states (84 atoms): 3,477 s on 16 vCPUs (Intel Xeon).", "r²SCAN+rVV10 force constants by finite differences in the DFT code, 4 runs (79 to 84 atoms): 308 to 1,258 s each on 16 vCPUs (AMD EPYC, Intel Xeon).", "r²SCAN+rVV10 force constants by finite differences in the DFT code (5 atoms): 104 s on 8 vCPUs (Intel Xeon).", "single points of a molecule or a capped cluster in HSE06-D3(BJ), ωB97M-V, r²SCAN+rVV10, in a triple-zeta basis, in the DFT code, 5 runs (5 to 24 atoms): 25 to 130 s each on 8 vCPUs (Intel Xeon)."]}